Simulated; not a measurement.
{"formula": "Cu2Nb3S6", "space_group": "P3m1", "property": "relaxed structure and formation energy", "method": {"name": "r²SCAN+rVV10", "program": "dft", "known_error": "On layered crystals in our tests, it missed measured formation enthalpies by 0.08 eV per atom and volumes by 1.9% on average. Its competing phases and elements may have used any of our builds. Put on one zero, their energies agreed within 0.13 meV per atom in nine of ten, but about one magnetic run in fifty ended in another state."}, "notes": ["The hull is built from a list of measured and predicted phases of these elements, in the same method. Most of those were relaxed by a learned potential and then loosely by DFT, which in a few left the potential's cell as it was.", "In our tests the cohesive energies of 22 transition metals missed by 0.4 eV per atom on average, and a compound carries its elements' errors in proportion.", "The states at the Fermi level are averaged over about 0.1 eV.", "A label such as Cu1 counts that element's sites, in the structure's order.", "The formation energy is relative to fcc Cu, bcc Nb and orthorhombic S₈."], "caution": "Some of these results are doubtful; see the notes after them.", "structure": {"cell": {"a": 3.361, "c": 38.858}, "sites": [["Cu", "1a", 0, 0, 0], ["Cu", "1a", 0, 0, 0.3275], ["Cu", "1a", 0, 0, 0.6533], ["Cu", "1b", "1/3", "2/3", 0.9588], ["Nb", "1a", 0, 0, 0.0749], ["Nb", "1a", 0, 0, 0.401], ["Nb", "1a", 0, 0, 0.7268], ["Nb", "1b", "1/3", "2/3", 0.2312], ["Nb", "1b", "1/3", "2/3", 0.557], ["Nb", "1b", "1/3", "2/3", 0.8839], ["S", "1a", 0, 0, 0.1923], ["S", "1a", 0, 0, 0.2714], ["S", "1a", 0, 0, 0.5181], ["S", "1a", 0, 0, 0.5972], ["S", "1a", 0, 0, 0.8444], ["S", "1a", 0, 0, 0.9248], ["S", "1b", "1/3", "2/3", 0.0339], ["S", "1b", "1/3", "2/3", 0.1144], ["S", "1b", "1/3", "2/3", 0.3596], ["S", "1b", "1/3", "2/3", 0.4401], ["S", "1b", "1/3", "2/3", 0.6854], ["S", "1b", "1/3", "2/3", 0.766]], "relaxed_in": "r²SCAN+rVV10", "before_relaxation": {"source": "a calculated one from the Materials Project", "space_group": "P3m1", "cell": {"a": 3.385, "c": 40.714}, "sites": [["Cu", "1a", 0, 0, 0], ["Cu", "1a", 0, 0, 0.3257], ["Cu", "1a", 0, 0, 0.6588], ["Cu", "1b", "1/3", "2/3", 0.9598], ["Nb", "1a", 0, 0, 0.0718], ["Nb", "1a", 0, 0, 0.3969], ["Nb", "1a", 0, 0, 0.7299], ["Nb", "1b", "1/3", "2/3", 0.2328], ["Nb", "1b", "1/3", "2/3", 0.566], ["Nb", "1b", "1/3", "2/3", 0.8881], ["S", "1a", 0, 0, 0.1955], ["S", "1a", 0, 0, 0.2714], ["S", "1a", 0, 0, 0.5286], ["S", "1a", 0, 0, 0.6045], ["S", "1a", 0, 0, 0.8503], ["S", "1a", 0, 0, 0.927], ["S", "1b", "1/3", "2/3", 0.0329], ["S", "1b", "1/3", "2/3", 0.1096], ["S", "1b", "1/3", "2/3", 0.3573], ["S", "1b", "1/3", "2/3", 0.4345], ["S", "1b", "1/3", "2/3", 0.6902], ["S", "1b", "1/3", "2/3", 0.7673]]}}, "values": {"formation_energy_eV_per_atom": -1.006, "energy_above_hull_meV_per_atom": 106, "cohesive_energy_eV_per_atom": 5.28, "band_gap_eV": 0.0, "states_at_fermi_level_per_eV_per_atom": 0.35, "unenhanced_sommerfeld_coefficient_mJ_per_K2_per_mol_of_atoms": 0.83, "density_g_per_cm3": 5.23, "volume_Å3_per_atom": 17.28, "magnetic_order": "ferromagnetic", "kind_of_order_is_decided_in_this_method": false, "net_moment_μB_per_formula_unit": 0.14, "dimensions_of_bonding": 2, "is_polar": true, "nearest_neighbours_Å": {"Cu–S": 2.18, "Nb–S": 2.46}, "neighbours": {"Cu1 and Cu4": "3 S at 2.35 Å, 3 Cu at 2.52 Å and 1 Nb at 2.91 Å [1 more S at 2.92 Å]", "Cu2 and Cu3": "4 S at 2.18 to 2.31 Å and 1 Nb at 2.86 Å [CuS₄, with angles of 93 and 123°]", "Nb1, Nb2, Nb3 and Nb6": "6 S at 2.47 to 2.52 Å, 1 Cu at 2.86 to 2.91 Å and 6 Nb at 3.36 Å [NbS₆ trigonal prism]", "Nb4 and Nb5": "6 S at 2.46 to 2.49 Å and 6 Nb at 3.36 Å [NbS₆ trigonal prism]", "S1, S3, S5, S8, S10 and S12": "3 Nb at 2.46 to 2.48 Å", "S2 and S4": "1 Cu at 2.18 Å and 3 Nb at 2.49 Å", "S6 and S7": "3 Cu at 2.35 Å and 3 Nb at 2.51 Å", "S9 and S11": "3 Cu at 2.31 Å and 3 Nb at 2.52 Å"}, "lowest_mixture_of_other_formulas": [{"formula": "CuNb2S4", "space_group": "Cm", "share_of_atoms": 0.955, "formation_energy_eV_per_atom": -1.142, "structure_is_from": "our own calculations"}, {"formula": "Cu", "share_of_atoms": 0.045}], "energy_above_that_mixture_meV_per_atom": 84}, "notes_on_the_results": {"notes": ["DFT reaches this structure both by itself and after a learned potential has taken the relaxation's first steps. No distortion of lower symmetry was looked for, except any that an order of spins or orbitals brings, so the crystal may be unstable against one.", "The crystal's relaxation moved far from the starting structure.", "Through their 3 S, Cu1 and Cu4 each share a face with 1 Nb, and corners with 6 Cu (Cu–S–Cu 91°) and 6 Nb. Through their 4 S, Cu2 and Cu3 each share a face with 1 Nb, and corners with 6 Cu (Cu–S–Cu 93°) and 9 Nb. Through their 6 S, Nb1 to Nb3 and Nb6 each share a face with 1 Cu, edges with 6 Nb, and corners with 6 Cu. Through their 6 S, Nb4 and Nb5 each share edges with 6 Nb, and corners with 3 Cu.", "The strongest bonds, judged by their lengths, form layers, and the shortest contact between those is S–S at 3.59 Å.", "The crystal lies 106 meV per atom above another structure of this formula, one from our own calculations in space group Cmc2_1. That structure has a formation energy of −1.112 eV per atom and 17.3 Å³ per atom, and is listed with 22 atoms in its primitive cell. On its own mesh of k-points, that structure's gap is zero in r²SCAN+rVV10.", "The magnetic order is undecided, since the lowest states are too close to rank with confidence. DFT often gives a metal weak moments that the real one lacks, so this one's may not be real."]}, "run_times": {"relaxation_and_ground_state": ["The learned potential PET-MAD, first guess at the structure, which DFT may not use (22 atoms): 21 s on 4 vCPUs (AMD EPYC).", "r²SCAN+rVV10 single point, 12 runs: from 11 s (22 atoms, 121 k-points, light settings) to 76 s (44 atoms, 144 k-points, spin-polarised, light settings) on 16 vCPUs, summing to 6.2 min.", "r²SCAN+rVV10 relaxation, 8 runs (22 atoms): from 13 s (64 k-points, 3 steps) to 62 s (225 k-points, spin-polarised, 4 steps) on 16 vCPUs (Intel Xeon), summing to 5.2 min.", "r²SCAN+rVV10 single point with band energies (22 atoms, 225 k-points, bands at 90 k-points, spin-polarised): 1.9 min on 16 vCPUs (Intel Xeon).", "Together these used 3.6 vCPU-hours."]}}